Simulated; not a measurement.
{"formula": "SnTeSe4", "space_group": "P2/m", "property": "Seebeck coefficient against doping and temperature", "of": {"carriers": "holes"}, "method": {"name": "Boltzmann equation at a constant relaxation time, on HSE06's bands with spin–orbit coupling, as our own script fitted them to its levels and r²SCAN's", "program": "The DFT code and BoltzTraP2 26.3.1", "known_error": "In our tests on five undoped semimetals at 300 K, it had the wrong sign in two, and missed the measured coefficients by 8 to 79 μV/K, while it gave another, Fe₂VAl, a false gap of about 1 eV. In later tests with the DFT code on ScAs and WSi₂, whose bands overlap by over 1 eV, it had the right signs, and missed their small coefficients by up to 7 μV/K. In our tests on 16 doped crystals with gaps under 1 eV in r²SCAN, it missed 66 measured coefficients by 20 μV/K in the median, and nine in ten by under 70."}, "notes": ["BoltzTraP2 interpolated the bands from 593 k-points that symmetry leaves distinct, and misses further points near the edges by about 1 meV.", "Each mass is that of one parabolic band with as many holes and the same conductivity or Seebeck coefficient. Those are of the holes alone, and count the undoped crystal's own among them.", "The values without an axis are for grains of all orientations side by side. In so low a symmetry the axes are the conductivity's principal ones, which are found anew at each doping and temperature.", "While one sign of carrier conducts, the coefficient depends on how the relaxation time changes with energy, and not on its length. The second set of values has scattering in proportion to the density of states, which in doped crystals missed measurements by more, nearly always falling short, and sometimes had the wrong sign.", "The highest power factor is sought among the dopings of 10¹⁷ to 10²¹ per cm³ that give the coefficient the carriers' own sign, and leave the Fermi level within 0.5 eV of the gap.", "Doping only moves the Fermi level in the static crystal's bands, which is crude at 10²¹ per cm³. Phonon drag and polarons are left out, and whether the crystal can be so doped or so heated isn't calculated."], "caution": "Some of these results are doubtful; see the notes after them.", "structure": {"cell": {"a": 6.713, "b": 3.881, "c": 6.655, "beta": 109.32}, "sites": [["Sn", "1a", 0, 0, 0], ["Te", "1e", 0.5, 0.5, 0], ["Se", "2m", 0.2383, 0, 0.7379], ["Se", "2n", 0.2399, 0.5, 0.2545]], "relaxed_in": "r²SCAN+rVV10", "starting_structure": "a calculated one from the Alexandria database"}, "values": {"net_doping_per_cm3": [1e+18, 1e+19, 1e+20, 1e+21], "seebeck_coefficient_microvolt_per_K": {"300 K": [486, 368, 191, 67], "600 K": [54, 254, 281, 114], "900 K": [26, 78, 274, 143]}, "seebeck_coefficient_with_scattering_by_density_of_states_microvolt_per_K": {"300 K": [90, 279, 116, 42], "600 K": [-218, -174, 165, 81], "900 K": [-165, -166, -36, 108]}, "seebeck_coefficient_by_axis_microvolt_per_K": {"best conducting": {"300 K": [469, 340, 169, 68], "600 K": [41, 241, 270, 113], "900 K": [15, 68, 288, 141]}, "second": {"300 K": [517, 399, 213, 69], "600 K": [100, 294, 293, 116], "900 K": [66, 119, 272, 146]}, "third": {"300 K": [482, 390, 202, 63], "600 K": [12, 214, 278, 110], "900 K": [-9, 36, 251, 140]}}, "conductivity_over_relaxation_time_1e18_per_ohm_m_s": {"300 K": [0.061, 0.55, 5.4, 47], "600 K": [0.72, 0.85, 5.0, 44], "900 K": [2.6, 2.6, 5.1, 41]}, "conductivity_over_relaxation_time_by_axis_1e18_per_ohm_m_s": {"best conducting": {"300 K": [0.09, 0.8, 7.1, 60], "600 K": [0.88, 1.0, 5.9, 55], "900 K": [3.1, 3.1, 6.0, 50]}, "second": {"300 K": [0.057, 0.52, 5.7, 52], "600 K": [0.74, 0.92, 5.8, 50], "900 K": [2.7, 2.8, 5.9, 47]}, "third": {"300 K": [0.037, 0.32, 3.4, 29], "600 K": [0.54, 0.59, 3.2, 27], "900 K": [2.0, 2.0, 3.4, 25]}}, "undoped_seebeck_coefficient_microvolt_per_K": {"300 K": 1, "600 K": 27, "900 K": 20}, "undoped_seebeck_coefficient_with_scattering_by_density_of_states_microvolt_per_K": {"300 K": -362, "600 K": -217, "900 K": -164}, "undoped_seebeck_coefficient_by_axis_microvolt_per_K": {"best conducting": {"300 K": 35, "600 K": 14, "900 K": 9}, "second": {"300 K": 13, "600 K": 71, "900 K": 59}, "third": {"300 K": -81, "600 K": -13, "900 K": -14}}, "undoped_conductivity_over_relaxation_time_1e18_per_ohm_m_s": {"300 K": 0.03, "600 K": 0.73, "900 K": 2.6}, "undoped_conductivity_over_relaxation_time_by_axis_1e18_per_ohm_m_s": {"best conducting": {"300 K": 0.041, "600 K": 0.89, "900 K": 3.1}, "second": {"300 K": 0.028, "600 K": 0.74, "900 K": 2.7}, "third": {"300 K": 0.021, "600 K": 0.55, "900 K": 2.0}}, "undoped_carriers_of_each_sign_per_cm3": {"300 K": 2.2e+17, "600 K": 5.8e+18, "900 K": 2.2e+19}, "fermi_level_below_the_valence_band_top_eV": {"300 K": [-0.1, -0.04, 0.04, 0.17], "600 K": [-0.17, -0.13, -0.02, 0.16], "900 K": [-0.21, -0.2, -0.09, 0.13]}, "conductivity_mass_in_electron_masses": {"300 K": [0.51, 0.51, 0.52, 0.6], "600 K": [0.56, 0.56, 0.57, 0.64], "900 K": [0.62, 0.62, 0.63, 0.69]}, "seebeck_mass_in_electron_masses": {"300 K": [1.7, 1.8, 1.9, 2.3], "600 K": [2.1, 2.1, 2.1, 2.1], "900 K": [2.0, 2.0, 2.0, 1.9]}, "highest_power_factor_over_relaxation_time_1e10_W_per_m_K2_s": {"300 K": 26, "600 K": 62, "900 K": 86}, "doping_at_that_power_factor_per_cm3": {"300 K": 4e+20, "600 K": 6e+20, "900 K": 7e+20}, "seebeck_coefficient_at_that_power_factor_microvolt_per_K": {"300 K": 106, "600 K": 151, "900 K": 166}, "gap_of_these_bands_eV": 0.22}, "ground_state": {"method": "r²SCAN+rVV10", "program": "dft", "energy_above_hull_meV_per_atom": 19, "magnetic_order": "none"}, "notes_on_the_results": {"notes": ["The bands are r²SCAN's, corrected by a fit to HSE06's own levels at 45 k-points. Near the edges the fit misses a point that is left out of it by about 2 meV, on average.", "The bands have a gap of 0.22 eV, against an overlap of 0.05 eV in r²SCAN with spin–orbit coupling.", "Within 0.3 eV of their top, the valence bands have maxima at the zone-boundary point k = (0, 0.5, 0) (one valley), at a point near k = (0.5, 0.16, 0) (2 valleys, 0.01 eV lower) and at a point near k = (0, 0.19, 0.5) (2 valleys, 0.08 eV lower). Here k is in the reciprocal axes of the conventional cell. Valleys with a barrier of under 15 meV between them count as one.", "If the real crystal has a gap, even HSE06 may leave it too narrow or closed, since the structure was relaxed without one, which can move the bonds that set it.", "The undoped crystal's own electrons and holes change the coefficient by 10 μV/K or more up to 10¹⁸ per cm³ at 300 K, up to 10¹⁹ at 600 K and up to 10²⁰ at 900 K, and the second set's often at heavier doping and lower temperature too. Those values hang on the gap, and on giving electrons and holes the same relaxation time.", "The undoped values hang on the gap, and the coefficient above all on the assumption that electrons and holes have the same relaxation time. At 300, 600 and 900 K the two sets disagree even in its sign, so the bands alone don't settle it.", "The remaining notes are on the crystal's structure and ground state.", "The ground state's bands, in r²SCAN+rVV10, touch or overlap only slightly, and that functional can close a real gap."]}, "run_times": {"this_property": ["r²SCAN single point, 2 runs (6 atoms): 9 s (54 k-points) and 40 s (560 k-points) on 4 vCPUs (Intel Xeon).", "r²SCAN single point with band energies, 2 runs (6 atoms, 250 k-points): 34 s (bands at 1,228 k-points) and 45 s (bands at 386 k-points) on 16 vCPUs (Intel Xeon).", "r²SCAN single point with band energies (6 atoms, 250 k-points, bands at 37 k-points): 27 s on 4 vCPUs (Intel Xeon).", "r²SCAN+SOC single point with band energies, 8 runs (6 atoms, 320 k-points): from 18 s (bands at 72 k-points) to 53 s (bands at 133 k-points) on 16 vCPUs, summing to 4.5 min.", "Gaussian-process model of a hybrid's correction to the bands, 3 runs: 1 to 2 s each on 4 vCPUs (AMD EPYC), summing to 4 s.", "HSE06+SOC single point with band energies, 2 runs (6 atoms, 45 k-points, light settings): 94 s (bands at 12 k-points) and 2.3 min (bands at 18 k-points) on 16 vCPUs (Intel Xeon).", "BoltzTraP2, band interpolation and Boltzmann transport (6 atoms, 6 bands, 593 irreducible k-points): 4 s on 4 vCPUs (AMD EPYC).", "BoltzTraP2, band interpolation and search for valleys (6 atoms, 6 bands, 593 irreducible k-points): 3 s on 4 vCPUs (AMD EPYC).", "Together these used 2.7 vCPU-hours."]}}